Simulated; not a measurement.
{"formula": "CdGeAs2", "space_group": "I-42d", "property": "an insulator's gap by self-consistent GW, the same whatever the starting functional", "method": {"name": "QSGW, starting from the crystal as relaxed in r²SCAN+rVV10", "program": "VASP 6.6.1; our DFT code", "as_run": ["QSGW, by VASP on top of our DFT code's G₀W₀, on the structure that r²SCAN+rVV10 relaxed in our DFT code, without spin–orbit coupling or phonons. Starting from HSE06, the levels and orbitals are iterated in both G and the screening."], "by_quantity": ["band gap, least direct gap: QSGW"], "in_general": "Quasiparticle self-consistent GW iterates the levels and orbitals until they reproduce themselves, so it doesn't depend on the starting functional. Its screening lacks the attraction between electrons and holes and is too weak, so its gaps were 0.55 eV wider than measured ones on average over 154 crystals (Großmann and colleagues, 2025). Spin–orbit coupling and phonons, which both narrow gaps, are left out. Our DFT code calculates the first step and VASP the further cycles. Our own scripts extrapolate the first step in plane waves and k-points, add the cycles' change, corrected for their coarse mesh, and interpolate onto denser bands."}, "notes": ["QSGW, by VASP on top of our DFT code's G₀W₀, on the structure that r²SCAN+rVV10 relaxed in our DFT code, without spin–orbit coupling or phonons. Starting from HSE06, the levels and orbitals are iterated in both G and the screening."], "values": {"band_gap_by_QSGW_in_eV": 0.66, "least_direct_gap_by_QSGW_in_eV": 0.66}, "structure": {"cell": {"a": 5.956, "c": 11.243}, "sites": [["Cd", "4a", 0, 0, 0], ["Ge", "4b", 0, 0, 0.5], ["As", "8d", 0.2784, 0.25, 0.125]], "relaxed_in": "r²SCAN+rVV10", "starting_structure": "a calculated one from the Materials Project"}, "notes_on_the_results": {"notes": ["Band gap by QSGW: 0.66 eV, direct, at Γ.", "Between the two edge states HSE06 gives a gap of 0.52 eV, one step of GW from it gives 0.62 and QSGW gives 0.66.", "Convergence: the first step is our DFT code's, extrapolated in its k-mesh and basis, with a remainder that is fitted to higher cutoffs in small cells. What the cycles add to it is VASP's, on 8 k-points with the screening cut off at 100 eV. A cutoff of 140 eV with more empty bands iterated, on a coarser mesh, changes that by 0.00 eV, which is included. The numerical error is about ±0.09 eV, its largest part from the first step's extrapolations."], "on_the_method": {"caveats": ["The numerical error is about ±0.09 eV, its largest part from the first step's extrapolations."], "uncertainty_of_the_calculation": {"band gap": "0.09 eV"}}}, "run_times": {"this_calculation": ["Our DFT code, G₀W₀@HSE06 quasiparticle energies with their ground state, 5 runs (8 atoms): from 3.2 min (4 k-points, 1,024 bands, 165 eV screening cutoff) to 18 min (4 k-points, 1,963 bands, 260 eV screening cutoff) on 16 vCPUs (AMD EPYC), summing to 54 min.", "Our DFT code, G₀W₀@HSE06 quasiparticle energies with their ground state (8 atoms, 4 k-points, 517 bands, 100 eV screening cutoff): 3.3 min on 4 vCPUs (AMD EPYC).", "Our DFT code, r²SCAN+rVV10 single point with band energies (8 atoms, 147 k-points, bands at 11 k-points): 14 s on 4 vCPUs (AMD EPYC)."]}}